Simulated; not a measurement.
{"formula": "TiN", "space_group": "Fm-3m", "property": "relaxed structure and ground state", "method": {"name": "BLYP", "program": "dft", "in_general": "The crystal is relaxed with density functional theory in a plane-wave PAW code, using BLYP, a GGA functional, with spin. DFT starts from a learned potential's guess (PET-MAD or PET-OMat) where that lies near the starting structure, and from the starting structure too where the guess goes far. A few collinear magnetic orders are tried wherever a moment survives, and the relaxation keeps the starting symmetry unless such an order lowers it. All this is at 0 K, for perfectly ordered crystals, without zero-point energy, spin–orbit coupling, a Hubbard U or long-range dispersion forces."}, "values": {"volume_Å3_per_atom": 9.89, "density_g_per_cm3": 5.19, "formation_energy_eV_per_atom": -1.645, "band_gap_eV": 0.0, "magnetic_order": "none"}, "structure": {"cell": {"a": 4.294}, "sites": [["Ti", "4a", 0, 0, 0], ["N", "4b", 0.5, 0.5, 0.5]], "relaxed_in": "BLYP", "starting_structure": "a measured one from the Crystallography Open Database", "before_relaxation": {"space_group": "Fm-3m", "cell": {"a": 4.238}, "sites": [["Ti", "4a", 0, 0, 0], ["N", "4b", 0.5, 0.5, 0.5]]}}, "measured": ["Measured at an unlisted temperature: a = 4.238 Å (Acta Chemica Scandinavica, 1954; COD 1100036). The relaxed volume is 4.0% larger."], "notes_on_the_results": {"notes": ["Relaxed TiN: space group Fm-3m, 2 atoms in the primitive cell, 9.89 Å³ per atom, 5.19 g/cm³", "Neighbours: Ti has 6 N at 2.15 Å and 12 Ti at 3.04 Å [TiN₆ octahedron]. N has 6 Ti at 2.15 Å.", "Formation energy: −1.645 eV per atom, from hcp Ti (space group P6_3/mmc) and N₂ molecules.", "Magnetism: no moments. No lower state came from starting with parallel spins.", "Band gap (BLYP): none, so it is a metal. The density of states at the Fermi level, averaged over about 0.1 eV, is 0.46 per eV per atom."]}, "run_times": {"this_calculation": ["BLYP single point, 4 runs (2 atoms): from 1 s (432 k-points, spin-polarised) to 4 s (14×14×14 k-mesh, spin-polarised, light settings) on 4 vCPUs (Intel Xeon), summing to 9 s.", "BLYP relaxation, 2 runs (2 atoms): 6 s (17×17×17 k-mesh, 5 steps) and 11 s (22×22×22 k-mesh, 4 steps) on 4 vCPUs (Intel Xeon).", "BLYP single point with band energies (2 atoms, 13×13×13 k-mesh, bands at 332 k-points): 2 s on 4 vCPUs (Intel Xeon).", "Together these used 1.9 vCPU-minutes."]}}